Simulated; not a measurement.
{"subject": "Diffusion of one Mg adatom on W(110), with half a layer of O in threefold hollows (2×1)", "series": ["Adatoms on W(110), with half a layer of O in threefold hollows (2×1), in which the adatom changes"], "substrate": "The cell has W₆₄O₈ and one adatom, in 10.95 × 10.95 Å at 109°, and is 23.4 Å high. The slab was cut from the bulk crystal, with 4 atomic layers. The lowest 2 are held at the bulk's places. Its lattice constants are r²SCAN+rVV10's. The clean slab was relaxed in each semilocal method, also from one random shake, which found nothing lower by over 0.02 eV.", "method": {"r²SCAN+rVV10": "Plane-wave PAW in the DFT code, with a cutoff of 570 eV (the middle of a smooth one), 3 × 3 k-points centred on Γ, Gaussian smearing of 0.15 eV extrapolated to zero, and a dipole correction. Spin is collinear, with a free moment. Each site and saddle is converged to 0.03 eV/Å on DFT's own forces, and each saddle's DFT curvature along its path is negative or nearly zero, unless a doubt says otherwise. Forces had an SCF tolerance of 1e-6 eV an atom, which is looser than the default. Each energy had the default, and the program's search for lower electronic states.", "rev-vdW-DF2": "Converged in the same way in the same cell, with a cutoff of 510 eV. r²SCAN+rVV10's points didn't give its barriers, so it had a search of its own, from those paths.", "RPBE": "Converged in the same way in the same cell, with a cutoff of 510 eV. r²SCAN+rVV10's points didn't give its barriers, so it had a search of its own, from those paths.", "search": "The learned potential PET-MAD-S v1.6.0, corrected to this case's 31 r²SCAN+rVV10 points, proposed the structures. From 17 unlike places it found 2 sites and traced 5 paths between sites. Exchange with the surface's atoms isn't covered. Every energy here is DFT's, but which sites a saddle joins, and the stability of each point in other directions, rest on that corrected potential.", "left_out": "The energies have no zero-point or thermal part, and no spin–orbit coupling. The cell is neutral, and the surface has no defects but those named."}, "known_errors": ["Against 87 measured barriers on flat faces, mostly of metals, r²SCAN+rVV10's median error is 26% (0.08 eV), more often too high than too low, which misses our mark of 20%. Between cases that share an adatom or a substrate and differ by over 0.1 eV, it has the right order in 169 of 186 pairs, with a mean error of 47% of the mean difference. The measurements have errors too, and those of different laboratories sometimes differ severalfold. Only 9 of them aren't on metals (Ge(001), Si(001), TiO2(110), graphene), and there the median error is 31% (0.09 eV), or 26% in PBEsol.", "Against 26 measured adsorption energies of metal atoms, nearly all on metals, r²SCAN+rVV10's median error is 26% (0.53 eV; always guessing the measured median gives 15%), and it binds too strongly in 21. That misses our mark of 10%.", "A harder search from other starts, begun on another potential, was made for 19 random cases of this sort (4 slower ones, on the less symmetric faces above all, had not ended, and may do worse). It changed 1 of 18 barriers by over 0.03 eV (+0.12 eV), and 3 more had a value in only one of the searches. Rearranged structures are only met by chance, and it met one over 0.1 eV below the usual search's lowest in 4 of those cases. In one its lowest site was 0.1 eV (3%) lower.", "Thicker or wider slabs of this sort weren't tried with an adatom."], "meanings": "An adsorption energy is from the clean slab and the free atom, and is negative where the atom binds. A barrier for hopping is the highest saddle on the lowest route that was found from the adatom's lowest site to a copy of it, less that site's energy. A structure counts as rearranged, and not as a site, if an atom of the slab has left its place, or if the adatom lies over 2 Å below where it would touch the slab from above (by covalent radii).", "doubts": ["Some of these results are doubtful; see the notes after them."], "energies_eV": {"barrier for hopping, in the easiest direction": {"r²SCAN+rVV10": 0.51, "rev-vdW-DF2": 0.429, "RPBE": 0.393}, "barrier for hopping, in any other direction": {"r²SCAN+rVV10": 0.56, "rev-vdW-DF2": 0.451, "RPBE": 0.423}, "adsorption energy": {"r²SCAN+rVV10": -2.05, "rev-vdW-DF2": -1.704, "RPBE": -1.291}}, "agreement_between_methods": ["The barrier for hopping spans 0.117 eV among these 3 methods, or 26% of their mean size.", "The adsorption energy spans 0.759 eV among these 3 methods, or 45% of their mean size.", "They agree on the sign of each energy that more than one of them gives."], "rates_per_second": {"about": "At 25, 100, 250 and 400 °C, for crossing one copy of that saddle from the site that its barrier counts from, by transition-state theory with no tunnelling or recrossing. Every method takes r²SCAN+rVV10's prefactors, which treat the adatom alone, on a held slab, as a quantum harmonic oscillator. The prefactors haven't been checked against measurements, and an error of 0.1 eV in a barrier changes a rate 49-fold at 25 °C and 5.6-fold at 400 °C.", "hopping, in the easiest direction": {"prefactor": "1.4e13, 1.3e13, 1.3e13, 1.3e13 (from vibrations of 5.6, 8.3 and 9.6 THz at the site, and 4.2 and 8.6 THz across the saddle)", "r²SCAN+rVV10": "3.3e4, 1.7e6, 1.6e8, 1.9e9", "rev-vdW-DF2": "7.7e5, 2.1e7, 9.5e8, 7.8e9", "RPBE": "3.1e6, 6.6e7, 2.1e9, 1.4e10", "fastest_over_slowest": "95, 38, 13, 7.5"}, "hopping, in any other direction": {"prefactor": "2.7e13, 2.5e13, 2.4e13, 2.4e13 (from vibrations of 5.6, 8.3 and 9.6 THz at the site, and 3.1 and 6.2 THz across the saddle)", "r²SCAN+rVV10": "9.2e3, 6.9e5, 9.7e7, 1.5e9", "rev-vdW-DF2": "6.4e5, 2.1e7, 1.1e9, 1.0e10", "RPBE": "1.9e6, 4.9e7, 2.0e9, 1.6e10", "fastest_over_slowest": "2.1e2, 71, 21, 11"}}, "routes_in_r²SCAN+rVV10": {"barrier for hopping, in the easiest direction": "On the corrected potential the route has 1 move, of 2.7 Å, and advances by (0.9, -2.6) Å.", "barrier for hopping, in any other direction": "On the corrected potential the route has 2 moves, of 3.1 and 2.4 Å, and advances by (5.5, 0.0) Å."}, "sites_and_saddles_in_r²SCAN+rVV10": {"lowest site": {"nearest_neighbours_A": "1 O at 1.96, 1 O at 2.00, 1 W at 2.77, 1 W at 2.90, 1 W at 3.04", "height_over_the_clean_slab's_outermost_atom_A": 1.15, "most_displaced_atom_of_the_slab": "O, by 0.19 Å", "adatom's_Bader_charge_e": 1.46, "adatom's_Hirshfeld_moment_muB": 0.0, "change_in_the_work_function_eV": -1.15, "atoms_around_the_adatom_A": "Mg 0.00 0.00 0.00; O 1.42 -0.90 -1.00; O 0.51 1.66 -1.00; W -1.07 0.88 -2.39; W -0.15 -1.71 -2.34; W 1.82 0.77 -2.32; W 2.73 -1.82 -2.28; W -2.76 -1.84 -2.29; W 0.88 3.32 -2.29"}, "saddle of the hop in the easiest direction": {"energy_over_the_lowest_site_eV": 0.51, "nearest_neighbours_A": "1 O at 1.99, 1 W at 2.72", "height_over_the_clean_slab's_outermost_atom_A": 1.45, "most_displaced_atom_of_the_slab": "O, by 0.19 Å", "adatom's_Bader_charge_e": 1.08, "adatom's_Hirshfeld_moment_muB": 0.42, "cell's_moment_muB": 0.38, "change_in_the_work_function_eV": -0.86, "adatom's_rough_share_of_the_motion_along_the_path": 0.98, "atoms_around_the_adatom_A": "Mg 0.00 0.00 0.00; O 1.31 0.74 -1.31; W -0.29 -0.09 -2.70; O 2.12 -1.85 -1.41; O 0.28 3.32 -1.43; W 2.60 -0.19 -2.58; W 0.66 -2.65 -2.61; W -1.16 2.48 -2.63; W -2.88 -0.20 -2.58; W 1.68 2.37 -2.60; O -3.39 -1.86 -1.45"}, "saddle of the hop in another direction": {"energy_over_the_lowest_site_eV": 0.56, "nearest_neighbours_A": "1 O at 2.72, 1 W at 2.80, 1 W at 2.85, 1 O at 2.90, 1 W at 3.18", "height_over_the_clean_slab's_outermost_atom_A": 1.21, "most_displaced_atom_of_the_slab": "O, by 0.08 Å", "adatom's_Bader_charge_e": 1.14, "adatom's_Hirshfeld_moment_muB": 0.23, "cell's_moment_muB": 0.17, "change_in_the_work_function_eV": -0.86, "adatom's_rough_share_of_the_motion_along_the_path": 0.94, "atoms_around_the_adatom_A": "Mg 0.00 0.00 0.00; O 2.43 -0.42 -1.14; W 0.04 1.38 -2.43; W 0.95 -1.24 -2.39; O 1.54 2.16 -1.16; W -1.67 -1.36 -2.34; O -3.08 -0.43 -1.18; W -2.57 1.23 -2.33; O -2.18 -3.03 -1.20; W 2.89 1.23 -2.35"}}, "in_the_other_searches": {"rev-vdW-DF2": {"lowest site": {"nearest_neighbours_A": "1 O at 1.99, 1 O at 2.04, 1 W at 2.80, 1 W at 2.94, 1 W at 3.09", "size_of_the_adatom's_moment_muB": 0.0}, "saddle of the easiest hop": {"nearest_neighbours_A": "1 O at 2.04, 1 W at 2.70", "size_of_the_adatom's_moment_muB": 0.0}}, "RPBE": {"lowest site": {"nearest_neighbours_A": "1 O at 2.01, 1 O at 2.06, 1 W at 2.80, 1 W at 2.94, 1 W at 3.12", "size_of_the_adatom's_moment_muB": 0.0}, "saddle of the easiest hop": {"nearest_neighbours_A": "1 O at 2.07, 1 W at 2.73", "size_of_the_adatom's_moment_muB": 0.21}}}, "clean_surface": {"work_function_eV": {"r²SCAN+rVV10": 5.13, "rev-vdW-DF2": 5.33, "RPBE": 5.0}, "top_layer's_d_band_centre_from_the_Fermi_level_eV": {"r²SCAN+rVV10": {"W": -0.15}}}, "free_atom": {"moment_muB": {"r²SCAN+rVV10": 0.0, "rev-vdW-DF2": 0.0, "RPBE": 0.0}}, "notes_on_the_results": {"doubts": ["The separate search in rev-vdW-DF2 and RPBE gave a lower barrier for hopping in any other direction. Its saddle isn't quite r²SCAN+rVV10's, so the difference may be a missed path's, and not the functional's."]}, "run_times": ["r²SCAN+rVV10 relaxation of a clean slab (72 atoms): 1,171 s on 16 vCPUs (AMD EPYC).", "search for sites and paths on the learned potential PET-MAD-S v1.6.0 (73 atoms): 179 s on 8 vCPUs (AMD EPYC).", "r²SCAN+rVV10 single points that steer the search in the DFT code, 4 runs (73 atoms): 18 to 35 s each on one H100.", "search for sites and paths on the learned potential PET-MAD-S v1.6.0, corrected to the DFT points so far, 7 runs (73 atoms): 110 to 309 s each on 8 vCPUs (AMD EPYC, Intel Xeon).", "r²SCAN+rVV10 points that settle a minimum, and its search for lower states, in the DFT code (73 atoms): 65 s on one H100.", "r²SCAN+rVV10 points that settle a saddle, and its search for lower states, in the DFT code, 4 runs (73 atoms): 85 to 126 s each on one H100.", "r²SCAN+rVV10 single point of a clean slab, with the search for lower states, in the DFT code (72 atoms): 992 s on 16 vCPUs (AMD EPYC).", "r²SCAN+rVV10 states of a free atom in the DFT code (1 atoms): 65 s on 8 vCPUs (AMD EPYC).", "r²SCAN+rVV10 single points for the adatom's vibrations in the DFT code, 3 runs (73 atoms): 24 to 55 s each on one H100.", "rev-vdW-DF2 relaxation of a clean slab, 2 runs (72 atoms): 103 to 569 s each on 16 vCPUs (AMD EPYC, Intel Xeon).", "rev-vdW-DF2 single point of a clean slab, with the search for lower states, in the DFT code (72 atoms): 304 s on 16 vCPUs (AMD EPYC).", "rev-vdW-DF2 states of a free atom in the DFT code (1 atoms): 17 s on 8 vCPUs (AMD EPYC).", "rev-vdW-DF2 points that settle a minimum, and its search for lower states, in the DFT code (73 atoms): 42 s on one H100.", "rev-vdW-DF2 points that settle a saddle, and its search for lower states, in the DFT code, 3 runs (73 atoms): 47 to 65 s each on one H100.", "rev-vdW-DF2 single points that steer the search in the DFT code, 5 runs (73 atoms): 17 to 27 s each on one H100.", "RPBE relaxation of a clean slab, 2 runs (72 atoms): 90 to 520 s each on 16 vCPUs (AMD EPYC, Intel Xeon).", "RPBE single point of a clean slab, with the search for lower states, in the DFT code (72 atoms): 565 s on 16 vCPUs (AMD EPYC).", "RPBE states of a free atom in the DFT code (1 atoms): 10 s on 8 vCPUs (AMD EPYC).", "RPBE points that settle a minimum, and its search for lower states, in the DFT code (73 atoms): 45 s on one H100.", "RPBE points that settle a saddle, and its search for lower states, in the DFT code, 3 runs (73 atoms): 46 to 62 s each on one H100.", "RPBE single points that steer the search in the DFT code, 4 runs (73 atoms): 20 to 30 s each on one H100."]}